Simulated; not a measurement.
{"formula": "KCuZrF7", "space_group": "Cmcm", "property": "phonon spectrum", "method": {"name": "harmonic phonons by finite displacements in r²SCAN", "program": "The DFT code for the forces and phonopy 4.13 for the interpolation, with our own scripts for the force constants and sums", "known_error": "In our tests of r²SCAN on magnetic insulators, mostly with a U, the highest optical frequency at Γ, without any longitudinal shift, was typically 1% from the measured one and at worst 35% (17 crystals), and the entropy, which lacks the spins' part, up to 22% too low (4)."}, "notes": ["The force constants are from frozen waves at 6 distinct wavevectors, on a superlattice that is at least 15 Å across.", "The LO–TO splitting is from Born charges and ε∞ found by perturbation theory with PBEsol+U, on the crystal as relaxed in PBEsol+U, with a U of 7 eV on Cu, so the longitudinal modes and the highest frequency are less sure than the rest.", "The optical frequencies at Γ are without the shift of the longitudinal modes.", "The sums over the modes are given whether or not the crystal survives to each temperature, and leave out anharmonicity, thermal expansion and the spins' part.", "An instability between the calculated wavevectors could be missed, as could a weak one to a uniform strain.", "The Debye temperature is that of a Debye spectrum with the same mean frequency, and can lie far from the usual one, which rests on the sound waves.", "The dispersion's lines are in the reciprocal axes of the conventional cell, and run from Γ up to the wave that doubles the primitive cell. A point with * is interpolated, which is least sure for the lowest branches, and can make a real mode imaginary. At ζ = 0 the longitudinal modes have their shift for that direction. Only the lowest and the highest modes are listed, and … stands for the rest.", "Wavevectors q are in the reciprocal axes of the conventional cell. After ≡ comes the shortest equivalent one.", "The remaining notes are on the crystal's structure and ground state.", "r²SCAN can choose the wrong magnetic order, or give one to a crystal that really has none."], "caution": "The crystal's structure or ground state is in some doubt; see the notes after the results.", "values": {"has_imaginary_modes": false, "highest_frequency_cm-1": 644, "optical_frequencies_at_gamma_cm-1": [26, 33, 40, 46, 50, 50, 71, 81, 83, 84, 86, 88, 95, 108, 111, 111, 111, 114, 117, 120, 121, 124, 124, 125, 125, 127, 133, 134, 135, 144, 146, 148, 156, 156, 157, 159, 160, 161, 166, 167, 167, 169, 170, 174, 175, 180, 186, 199, 205, 208, 209, 210, 215, 218, 218, 222, 227, 229, 238, 238, 246, 251, 254, 260, 261, 263, 269, 275, 277, 284, 298, 301, 308, 312, 313, 323, 323, 324, 340, 340, 342, 349, 349, 356, 371, 380, 388, 391, 395, 397, 401, 403, 426, 427, 432, 433, 441, 444, 449, 470, 473, 474, 476, 496, 497, 504, 509, 510, 518, 520, 522, 553, 557, 560, 562, 621, 623], "highest_longitudinal_frequency_at_gamma_cm-1": 644, "frequencies_at_zone_boundary_cm-1": {"q = (1, 0, 1/2) ≡ (0, 1, 1/2)": [24, 24, 46, 46, 48, 48, 58, 58, 63, 63, 66, 66, 82, 82, 93, 93, 94, 94, 99, 99, 118, 118, 120, 120, 133, 133, 136, 136, 141, 141, 141, 141, 143, 143, 144, 144, 152, 152, 153, 153, 165, 165, 172, 172, 179, 179, 187, 187, 191, 191, 194, 194, 207, 207, 210, 210, 216, 216, 226, 226, 230, 230, 246, 246, 253, 253, 255, 255, 275, 275, 284, 284, 294, 294, 302, 302, 304, 304, 327, 327, 330, 330, 343, 343, 355, 355, 360, 360, 377, 377, 396, 396, 401, 401, 416, 416, 437, 437, 445, 445, 464, 464, 474, 474, 478, 478, 491, 491, 492, 492, 517, 517, 544, 544, 553, 553, 568, 568, 624, 624], "q = (1, 0, 0) ≡ (0, 1, 0)": [24, 26, 45, 47, 47, 51, 54, 55, 56, 59, 61, 62, 66, 78, 80, 86, 95, 104, 112, 114, 119, 121, 124, 124, 125, 125, 128, 134, 136, 138, 138, 144, 147, 148, 149, 151, 151, 155, 156, 157, 164, 165, 170, 171, 172, 178, 180, 182, 190, 196, 203, 206, 207, 208, 209, 211, 213, 217, 222, 230, 231, 241, 243, 244, 251, 255, 256, 263, 263, 272, 280, 285, 285, 293, 297, 302, 304, 310, 318, 329, 330, 333, 341, 345, 346, 350, 360, 370, 383, 383, 395, 397, 401, 403, 405, 427, 431, 437, 446, 446, 455, 469, 472, 473, 476, 481, 487, 488, 495, 503, 507, 527, 533, 548, 555, 561, 564, 567, 621, 629], "q = (0, 0, 1/2)": [27, 27, 32, 32, 35, 35, 46, 46, 72, 72, 81, 81, 84, 84, 94, 94, 103, 103, 108, 108, 114, 114, 123, 123, 124, 124, 131, 131, 137, 137, 139, 139, 143, 143, 147, 147, 154, 154, 161, 161, 164, 164, 166, 166, 170, 170, 172, 172, 183, 183, 197, 197, 199, 199, 214, 214, 221, 221, 224, 224, 238, 238, 245, 245, 256, 256, 260, 260, 265, 265, 291, 291, 298, 298, 306, 306, 310, 310, 327, 327, 335, 335, 341, 341, 357, 357, 362, 362, 367, 367, 396, 396, 406, 406, 422, 422, 435, 435, 437, 437, 460, 460, 474, 474, 480, 480, 500, 500, 506, 506, 516, 516, 529, 529, 552, 552, 562, 562, 623, 623], "q = (1/2, 1/2, 1/2)": [35, 35, 42, 42, 64, 64, 69, 69, 73, 73, 78, 78, 90, 90, 100, 100, 102, 102, 108, 108, 113, 113, 118, 118, 125, 125, 129, 129, 133, 133, 134, 134, 141, 141, 143, 143, 152, 152, 156, 156, 164, 164, 164, 164, 173, 173, 179, 179, 184, 184, 197, 197, 200, 200, 211, 211, 216, 216, 232, 232, 240, 240, 247, 247, 256, 256, 261, 261, 273, 273, 286, 286, 299, 299, 303, 303, 309, 309, 326, 326, 335, 335, 338, 338, 348, 348, 364, 364, 370, 370, 395, 395, 404, 404, 418, 418, 433, 433, 444, 444, 452, 452, 457, 457, 474, 474, 487, 487, 506, 506, 522, 522, 551, 551, 566, 566, 567, 567, 625, 625], "q = (1/2, 1/2, 0)": [37, 40, 42, 43, 43, 52, 62, 71, 77, 78, 82, 84, 92, 93, 93, 99, 100, 101, 103, 109, 109, 109, 115, 118, 118, 119, 124, 126, 131, 137, 138, 139, 142, 144, 145, 147, 149, 149, 156, 158, 159, 163, 166, 170, 172, 175, 179, 186, 188, 189, 193, 201, 205, 207, 209, 214, 220, 222, 225, 233, 236, 248, 249, 252, 253, 253, 256, 264, 265, 270, 280, 282, 289, 294, 297, 307, 312, 317, 321, 326, 327, 331, 340, 341, 342, 356, 361, 366, 388, 391, 392, 395, 396, 401, 403, 429, 435, 436, 438, 441, 441, 449, 452, 468, 474, 476, 481, 492, 497, 517, 517, 526, 547, 550, 554, 562, 566, 593, 621, 629]}, "dispersion_cm-1": {"(ζ, 0, 0)": {"ζ = 0": [0, 0, 0, 26, 40, 40, 46, 50, 50, 72, 81, 83, 84, 86, 88, 95, 111, "…", 560, 562, 602, 621, 623], "ζ = 1/2*": [31, 32, 38, 44, 48, 50, 56, 65, 69, 74, 76, 81, 83, 92, 97, "…", 558, 564, 594, 622, 629], "ζ = 1": [24, 26, 45, 47, 47, 51, 54, 55, 56, 59, 61, 62, 66, 78, 80, 86, "…", 561, 564, 567, 621, 629]}, "(0, ζ, 0)": {"ζ = 0": [0, 0, 0, 26, 33, 40, 46, 50, 67, 71, 81, 83, 84, 86, 88, 95, 108, "…", 560, 562, 564, 621, 644], "ζ = 1/2*": [19, 26, 30, 31, 43, 52, 57, 61, 61, 70, 76, 80, 84, 87, 93, "…", 556, 566, 566, 620, 637], "ζ = 1": [24, 26, 45, 47, 47, 51, 54, 55, 56, 59, 61, 62, 66, 78, 80, 86, "…", 561, 564, 567, 621, 629]}, "(0, 0, ζ)": {"ζ = 0": [0, 0, 0, 26, 33, 40, 48, 50, 50, 71, 82, 83, 84, 86, 88, 95, 108, "…", 557, 560, 562, 622, 623], "ζ = 1/4*": [15, 19, 27, 32, 39, 40, 46, 48, 55, 71, 79, 81, 84, 84, 87, "…", 554, 562, 562, 622, 623], "ζ = 1/2": [27, 27, 32, 32, 35, 35, 46, 46, 72, 72, 81, 81, 84, 84, 94, 94, 103, 103, 108, 108, 115, 115, 123, 123, 124, 124, 131, 131, 137, 137, "…", 516, 516, 529, 529, 552, 552, 562, 562, 623, 623]}}, "density_of_states": {"bin_width_cm-1": 40, "percent_of_modes": [2, 7, 10, 14, 10, 8, 7, 7, 7, 5, 5, 6, 5, 3, 2, 2, 0]}, "mean_frequency_cm-1": 264, "mean_frequency_by_element_cm-1": {"K": 108, "Cu": 209, "Zr": 247, "F": 297}, "debye_temperature_of_the_mean_frequency_K": 507, "widest_gap_cm-1": 18, "branch_groups": [{"branches": 118, "range_cm-1": [0, 602], "kinetic_energy_percent": {"F": 70, "K": 10, "Zr": 10}}, {"branches": 2, "range_cm-1": [620, 644], "kinetic_energy_percent": {"F": 84, "Cu": 14}}], "zero_point_energy_meV_per_atom": 49.1, "vibrational_free_energy_meV_per_atom": {"50 K": 49, "100 K": 46, "200 K": 32, "298 K": 9, "600 K": -100, "1000 K": -303}, "vibrational_entropy_J_per_K_mol_atoms": {"50 K": 2.8, "100 K": 8.2, "200 K": 18.4, "298 K": 26.3, "600 K": 42.2, "1000 K": 54.6}, "isochoric_heat_capacity_J_per_K_mol_atoms": {"50 K": 4.9, "100 K": 11.1, "200 K": 18.2, "298 K": 21.2, "600 K": 23.9, "1000 K": 24.5}, "isochoric_specific_heat_at_298_K_J_per_g_K": 0.649, "mean_on_site_force_constant_N_per_m": {"K": 35, "Cu": 236, "Zr": 450, "F": 125}, "rms_displacement_along_one_axis_at_298_K_Å": {"K": 0.23, "Cu": 0.1, "Zr": 0.085, "F": 0.129}, "rms_displacement_along_one_axis_at_0_K_Å": {"K": 0.077, "Cu": 0.044, "Zr": 0.035, "F": 0.066}, "rms_displacement_by_axis_at_298_K_Å": {"K": {"a": 0.182, "b": 0.334, "c": 0.115}, "Cu": {"a": 0.126, "b": 0.077, "c": 0.092}, "Zr": {"a": 0.095, "b": 0.077, "c": 0.082}, "F": {"a": 0.14, "b": 0.131, "c": 0.114}}}, "structure": {"cell": {"a": 8.335, "b": 12.734, "c": 10.064}, "sites": [["K", "8g", 0.2389, 0.1002, 0.25], ["Cu", "8f", 0, 0.1345, 0.5711], ["Zr", "8f", 0, 0.3656, 0.0686], ["F", "4a", 0, 0, 0], ["F", "4c", 0, 0.9204, 0.25], ["F", "8f", 0, 0.2041, 0.1098], ["F", "8f", 0, 0.2774, 0.6157], ["F", "8f", 0, 0.4747, 0.614], ["F", "8g", 0.1405, 0.3632, 0.25], ["F", "16h", 0.231, 0.3734, 0.0129]], "relaxed_in": "r²SCAN", "starting_structure": "a measured one from the Crystallography Open Database"}, "ground_state": {"method": "r²SCAN", "program": "dft", "energy_above_hull_meV_per_atom": 5, "magnetic_order": "antiferromagnetic"}, "notes_on_the_results": {"notes": ["The zone's boundary is listed only where a wave doubles the cell. The softest mode there has 90% of its kinetic energy on K, and moves the atoms mostly along b. K moves furthest.", "The forces are those of its calculated antiferromagnetic order at 0 K.", "The remaining notes are on the crystal's structure and ground state.", "Without a U, the gap in r²SCAN of a compound with moments on an open d shell can be several times too narrow."]}, "run_times": {"this_property": ["r²SCAN single point, 161 runs (spin-polarised): from 48 s (40 atoms, 4×4×4 k-mesh) to 3.7 min (80 atoms, 32 k-points) on 16 vCPUs, summing to 6.0 h.", "PBEsol+U single point, 2 runs (40 atoms, 3×3×3 k-mesh, spin-polarised): 43 to 51 s each on 4 vCPUs (AMD EPYC).", "PBEsol+U single point (40 atoms, 96 k-points, spin-polarised): 42 s on 16 vCPUs (AMD EPYC).", "PBEsol+U search for the lowest filling of the orbitals (40 atoms, 8 k-points, spin-polarised, light settings): 1.8 min on 4 vCPUs (AMD EPYC).", "PBEsol+U relaxation (40 atoms, 3×3×3 k-mesh, spin-polarised, 5 steps): 36 s on 16 vCPUs (AMD EPYC).", "PBEsol+U single point with band energies, 3 runs (40 atoms, 96 k-points, spin-polarised): from 62 s (bands at 16 k-points) to 73 s (bands at 46 k-points) on 16 vCPUs (AMD EPYC), summing to 3.4 min.", "PBEsol+U DFPT permittivity and Born charges with their ground state (40 atoms, 3×3×3 k-mesh, further k-points of its own for the field's response, spin-polarised): 92 s on 16 vCPUs (AMD EPYC).", "phonopy, phonon spectrum and thermal properties from given force constants (40 atoms): 9 s on 4 vCPUs (AMD EPYC).", "phonopy, phonon density of states from given force constants (40 atoms): 3 s on 4 vCPUs (AMD EPYC).", "phonopy, phonon dispersion from given force constants (40 atoms): 2 s on 4 vCPUs (AMD EPYC).", "Together these used 97 vCPU-hours."]}}